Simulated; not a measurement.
{"series": "The ions of M(NtBu)F2, in the gas", "what_changes": "the central atom, M", "about": "These values are gathered from the members' own records, and the series may have further members that aren't given here. A pair of members is compared in the methods that have both. The methods disagree on it if two put it in opposite orders, each by more than any stated margin, and it's otherwise too close to tell if one is within that margin. Signs are counted likewise. A percentage is null where the mean size is within the margin. Agreement between methods doesn't show that they're right.", "quantities": [{"quantity": "the vertical ionisation energy, in eV", "methods_and_checks": ["Single points in PySCF, in a triple-zeta basis with diffuse functions (quadruple zeta for CCSD(T)), on ωB97X-D3(BJ) structures, with a shared spin–orbit shift and, unless the value is vertical, zero-point energy. A member may never have been made. The check that follows covers only the members that are marked as within it. On 24 measured vertical ionisation energies of transition metals' compounds (d⁰ and d¹⁰ halides and oxides, metallocenes and two carbonyls), ωB97M-V is off by a mean of 0.22 eV (2.3%), which passes the limit of 5% that was set beforehand, as do its trends."], "members": [{"member": "Nb(NtBu)F2", "ωB97M-V": 8.04, "PBE0-D3(BJ)": 8.03, "r²SCAN-D4": 7.97, "B2GP-PLYP-D3(BJ)": 7.94}, {"member": "Ta(NtBu)F2", "ωB97M-V": 8.35, "PBE0-D3(BJ)": 8.38, "r²SCAN-D4": 8.41, "B2GP-PLYP-D3(BJ)": 8.28}, {"member": "Mo(NtBu)F2", "note": "In the reference determinant of B2GP-PLYP-D3(BJ), Mo(NtBu)F2⁺ at the neutral's structure is a mixture of spins (⟨S²⟩ is 0.97, against 0.75 for a pure doublet), which makes B2GP-PLYP-D3(BJ) less sure.", "ωB97M-V": 8.43, "PBE0-D3(BJ)": 8.38, "r²SCAN-D4": 8.12, "B2GP-PLYP-D3(BJ)": 8.37}], "agreement": {"margin": 0.05, "all methods": {"on_each_member's_sign": {"agree": 3, "disagree": 0}, "on_each_pair's_order": {"agree": 2, "disagree": 1}}, "PBE0-D3(BJ) against ωB97M-V": {"on_each_member's_sign": {"agree": 3, "disagree": 0}, "on_each_pair's_order": {"agree": 2, "disagree": 0, "too_close_to_tell": 1}, "mean_difference": -0.01, "mean_absolute_difference_as_percent_of_the_mean_size": 0.4, "mean_absolute_difference_in_changes_between_members_as_percent_of_their_mean_size": 20.5}, "r²SCAN-D4 against ωB97M-V": {"on_each_member's_sign": {"agree": 3, "disagree": 0}, "on_each_pair's_order": {"agree": 2, "disagree": 1}, "mean_difference": -0.107, "mean_absolute_difference_as_percent_of_the_mean_size": 1.8, "mean_absolute_difference_in_changes_between_members_as_percent_of_their_mean_size": 94.9}, "B2GP-PLYP-D3(BJ) against ωB97M-V": {"on_each_member's_sign": {"agree": 3, "disagree": 0}, "on_each_pair's_order": {"agree": 3, "disagree": 0}, "mean_difference": -0.0767, "mean_absolute_difference_as_percent_of_the_mean_size": 0.9, "mean_absolute_difference_in_changes_between_members_as_percent_of_their_mean_size": 10.3}}}, {"quantity": "the adiabatic ionisation energy, in eV", "methods_and_checks": ["Single points in PySCF, in a triple-zeta basis with diffuse functions (quadruple zeta for CCSD(T)), on ωB97X-D3(BJ) structures, with a shared spin–orbit shift and, unless the value is vertical, zero-point energy. A member may never have been made. Each ion has the lowest form that any start reached. Other isomers weren't searched for, and may lie lower. The check that follows covers only the members that are marked as within it. On 23 measured adiabatic ionisation energies of transition metals' compounds (small oxides, carbonyls, Cp compounds and three monofluorides), ωB97M-V is off by a mean of 0.22 eV (2.9%), which passes the limit of 5% that was set beforehand, as do its trends."], "members": [{"member": "Nb(NtBu)F2", "ωB97M-V": 7.67, "PBE0-D3(BJ)": 7.6, "r²SCAN-D4": 7.53, "B2GP-PLYP-D3(BJ)": 7.51}, {"member": "Ta(NtBu)F2", "ωB97M-V": 7.89, "PBE0-D3(BJ)": 7.82, "r²SCAN-D4": 7.79, "B2GP-PLYP-D3(BJ)": 7.75}, {"member": "Mo(NtBu)F2", "note": "In the reference determinant of B2GP-PLYP-D3(BJ), Mo(NtBu)F2⁺ is a mixture of spins (⟨S²⟩ is 0.90, against 0.75 for a pure doublet), which makes B2GP-PLYP-D3(BJ) less sure.", "ωB97M-V": 7.93, "PBE0-D3(BJ)": 7.84, "r²SCAN-D4": 7.63, "B2GP-PLYP-D3(BJ)": 7.76}], "agreement": {"margin": 0.05, "all methods": {"on_each_member's_sign": {"agree": 3, "disagree": 0}, "on_each_pair's_order": {"agree": 2, "disagree": 0, "too_close_to_tell": 1}}, "PBE0-D3(BJ) against ωB97M-V": {"on_each_member's_sign": {"agree": 3, "disagree": 0}, "on_each_pair's_order": {"agree": 2, "disagree": 0, "too_close_to_tell": 1}, "mean_difference": -0.0767, "mean_absolute_difference_as_percent_of_the_mean_size": 1.0, "mean_absolute_difference_in_changes_between_members_as_percent_of_their_mean_size": 7.7}, "r²SCAN-D4 against ωB97M-V": {"on_each_member's_sign": {"agree": 3, "disagree": 0}, "on_each_pair's_order": {"agree": 2, "disagree": 0, "too_close_to_tell": 1}, "mean_difference": -0.18, "mean_absolute_difference_as_percent_of_the_mean_size": 2.3, "mean_absolute_difference_in_changes_between_members_as_percent_of_their_mean_size": 76.9}, "B2GP-PLYP-D3(BJ) against ωB97M-V": {"on_each_member's_sign": {"agree": 3, "disagree": 0}, "on_each_pair's_order": {"agree": 2, "disagree": 0, "too_close_to_tell": 1}, "mean_difference": -0.157, "mean_absolute_difference_as_percent_of_the_mean_size": 2.0, "mean_absolute_difference_in_changes_between_members_as_percent_of_their_mean_size": 11.5}}}, {"quantity": "the adiabatic electron affinity, in eV", "methods_and_checks": ["Single points in PySCF, in a triple-zeta basis with diffuse functions (quadruple zeta for CCSD(T)), on ωB97X-D3(BJ) structures, with a shared spin–orbit shift and, unless the value is vertical, zero-point energy. A member may never have been made. Each ion has the lowest form that any start reached. Other isomers weren't searched for, and may lie lower. The check that follows covers only the members that are marked as within it. On 36 measured adiabatic electron affinities of transition metals' compounds (mostly oxides and carbonyls, with only two halides), ωB97M-V is off by a mean of 0.20 eV (9.8%), which passes the limit of 12% that was set beforehand, as do its trends."], "members": [{"member": "Nb(NtBu)F2", "ωB97M-V": 1.29, "PBE0-D3(BJ)": 1.09, "r²SCAN-D4": 1.05, "B2GP-PLYP-D3(BJ)": 1.21}, {"member": "Ta(NtBu)F2", "ωB97M-V": 1.46, "PBE0-D3(BJ)": 1.3, "r²SCAN-D4": 1.24, "B2GP-PLYP-D3(BJ)": 1.41}, {"member": "Mo(NtBu)F2", "ωB97M-V": 1.29, "PBE0-D3(BJ)": 1.09, "r²SCAN-D4": 1.1, "B2GP-PLYP-D3(BJ)": 1.3}], "agreement": {"margin": 0.05, "all methods": {"on_each_member's_sign": {"agree": 3, "disagree": 0}, "on_each_pair's_order": {"agree": 2, "disagree": 0, "too_close_to_tell": 1}}, "PBE0-D3(BJ) against ωB97M-V": {"on_each_member's_sign": {"agree": 3, "disagree": 0}, "on_each_pair's_order": {"agree": 2, "disagree": 0, "too_close_to_tell": 1}, "mean_difference": -0.187, "mean_absolute_difference_as_percent_of_the_mean_size": 13.9, "mean_absolute_difference_in_changes_between_members_as_percent_of_their_mean_size": 23.5}, "r²SCAN-D4 against ωB97M-V": {"on_each_member's_sign": {"agree": 3, "disagree": 0}, "on_each_pair's_order": {"agree": 2, "disagree": 0, "too_close_to_tell": 1}, "mean_difference": -0.217, "mean_absolute_difference_as_percent_of_the_mean_size": 16.1, "mean_absolute_difference_in_changes_between_members_as_percent_of_their_mean_size": 29.4}, "B2GP-PLYP-D3(BJ) against ωB97M-V": {"on_each_member's_sign": {"agree": 3, "disagree": 0}, "on_each_pair's_order": {"agree": 2, "disagree": 0, "too_close_to_tell": 1}, "mean_difference": -0.04, "mean_absolute_difference_as_percent_of_the_mean_size": 3.5, "mean_absolute_difference_in_changes_between_members_as_percent_of_their_mean_size": 52.9}}}, {"quantity": "the peak of the total cross section for ionisation by electrons, in Å²", "methods_and_checks": ["The binary-encounter-Bethe (BEB) model, on PySCF's Hartree–Fock orbitals with its threshold moved to DFT's ionisation energy, or on G₀W₀'s levels from ωB97X-D3(BJ). Both have core potentials beyond Ne. On 1 measured peak cross section of a transition metal's compound, BEB on Hartree–Fock's levels is off by 0.30 Å² (2.0%), but that is too few to judge."], "members": [{"member": "Nb(NtBu)F2", "BEB on Hartree–Fock's levels": 17.7, "BEB on G₀W₀'s levels": 20.5}, {"member": "Ta(NtBu)F2", "BEB on Hartree–Fock's levels": 17.9, "BEB on G₀W₀'s levels": 20.7}, {"member": "Mo(NtBu)F2", "BEB on Hartree–Fock's levels": 17.3, "BEB on G₀W₀'s levels": 20.4}], "agreement": {"BEB on G₀W₀'s levels against BEB on Hartree–Fock's levels": {"on_each_member's_sign": {"agree": 3, "disagree": 0}, "on_each_pair's_order": {"agree": 3, "disagree": 0}, "mean_difference": 2.9, "mean_absolute_difference_as_percent_of_the_mean_size": 16.4, "mean_absolute_difference_in_changes_between_members_as_percent_of_their_mean_size": 50.0}}}, {"quantity": "the mean static electronic polarisability, in Å³", "methods_and_checks": ["ωB97M-V without its VV10 term, in PySCF, with all electrons in x2c-TZVPPall and diffuse functions. The polarisability is the electronic part alone, from the dipole in small static fields. The check that follows covers only the members that are marked as within it. On 16 measured polarisabilities (of hydrides, halides, three metallocenes and OsO4), ωB97M-V is off by a mean of 0.31 Å³ (3.6%), which passes the limit of 6% that was set beforehand, as do its trends."], "members": [{"member": "Nb(NtBu)F2", "ωB97M-V": 15.2}, {"member": "Ta(NtBu)F2", "ωB97M-V": 15.2}, {"member": "Mo(NtBu)F2", "ωB97M-V": 14.6}]}]}